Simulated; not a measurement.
{"formula": "BaPtAuAs2", "space_group": "P4/nmm", "property": "Mössbauer parameters", "of": {"nucleus": "197Au"}, "method": {"name": "r²SCAN", "program": "dft", "known_error": "Those of linear gold(I) were 11 to 38% too small, and those of square-planar gold(III) up to 1.9 mm/s off, most of all where the measured one is near zero."}, "notes": ["Spin–orbit coupling is left out, which can move the gradients at and beside Pt and Au. In our tests it moved some heavy elements' by next to nothing, and Bi's in Bi₂Se₃ by over half."], "structure": {"origin_choice": 2, "cell": {"a": 4.621, "c": 10.273}, "sites": [["Ba", "2c", 0.25, 0.25, 0.2539], ["Pt", "2c", 0.25, 0.25, 0.6084], ["Au", "2a", 0.75, 0.25, 0], ["As", "2b", 0.75, 0.25, 0.5], ["As", "2c", 0.25, 0.25, 0.8556]], "relaxed_in": "r²SCAN", "starting_structure": "a calculated one from the Open Quantum Materials Database"}, "values": {"sites": {"Au": {"isomer_shift_mm_per_s": null, "quadrupole_splitting_mm_per_s": -0.24, "Vzz_1e21_V_per_m2": -2.26, "asymmetry": 0, "Vzz_axis": "along c"}}}, "ground_state": {"method": "r²SCAN", "program": "dft", "energy_above_hull_meV_per_atom": 77, "magnetic_order": "none"}, "notes_on_the_results": {"notes": ["The parameters are for atoms at rest. Velocities are for the γ ray of 77.3 keV. The splitting has the sign of eQVzz, for the ground level's tabulated quadrupole moment Q of +547 mb (Stone, IAEA, INDC(NDS)-0833, 2021).", "At Au the isomer shift comes out as +0.67 mm/s.", "By Löwdin's projections in the DFT code, Au's d orbitals hold 9.68 electrons, and dxy + dx²−y² − (dxz + dyz)/2 − dz² is +0.03, with z along the axis of Vzz. These counts move charge from anions to cations, so they compare only between sites with like neighbours, and to about 0.03 electron. A positive imbalance makes Vzz more positive, but uneven p orbitals, which aren't counted, often outweigh it.", "The isomer shift is against a source in Pt, from the density at the nucleus by a straight line that is fitted to the measured shifts of 12 sites. It misses those by nearly a fifth of their range, so the shift isn't given as a value."]}, "run_times": {"this_property": ["r²SCAN single point with electric field gradients (10 atoms, 1,800 k-points): 2.9 min on 4 vCPUs (Intel Xeon).", "r²SCAN single point with electric field gradients on a coarser k-mesh as a check (10 atoms, 968 k-points): 94 s on 4 vCPUs (Intel Xeon).", "r²SCAN single point (10 atoms, 384 k-points): 28 s on 4 vCPUs (AMD EPYC).", "Together these used 20 vCPU-minutes."]}}